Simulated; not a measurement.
{"formula": "Cd5TeS4", "space_group": "R3m", "property": "Seebeck coefficient against doping and temperature", "of": {"carriers": "holes"}, "method": {"name": "Boltzmann equation at a constant relaxation time, on HSE06's bands with spin–orbit coupling, as our own script fitted them to its levels and r²SCAN's", "program": "Our DFT code and BoltzTraP2 26.3.1", "known_error": "In our tests on five undoped semimetals at 300 K, it had the wrong sign in two, and missed the measured coefficients by 8 to 79 μV/K, while it gave another, Fe₂VAl, a false gap of about 1 eV. In later tests with our DFT code on ScAs and WSi₂, whose bands overlap by over 1 eV, it had the right signs, and missed their small coefficients by up to 7 μV/K. In our tests on 16 doped crystals with gaps under 1 eV in r²SCAN, it missed 66 measured coefficients by 20 μV/K in the median, and nine in ten by under 70."}, "notes": ["BoltzTraP2 interpolated the bands from 57 k-points that symmetry leaves distinct, and misses further points near the edges by about 1 meV.", "The undoped values hang on the gap, and the coefficient above all on the assumption that electrons and holes have the same relaxation time. At 300 K they hold only for a perfect crystal, since a real one's defects can outnumber so few carriers.", "Each mass is that of one parabolic band with as many holes and the same conductivity or Seebeck coefficient. Those are of the holes alone, and count the undoped crystal's own among them.", "While one sign of carrier conducts, the coefficient depends on how the relaxation time changes with energy, and not on its length. The second set of values has scattering in proportion to the density of states, which in doped crystals missed measurements by more, nearly always falling short, and sometimes had the wrong sign.", "The highest power factor is sought among the dopings of 10¹⁷ to 10²¹ per cm³ that give the coefficient the carriers' own sign, and leave the Fermi level within 0.5 eV of the gap.", "Doping only moves the Fermi level in the static crystal's bands, which is crude at 10²¹ per cm³. Phonon drag and polarons are left out, and whether the crystal can be so doped or so heated isn't calculated.", "The remaining notes are on the crystal's structure and ground state.", "With spin–orbit coupling a gap in r²SCAN+rVV10 is usually too narrow, so it needn't be nearer the real one than the gap without."], "caution": "Some of these results are doubtful; see the notes after them.", "structure": {"cell": {"a": 4.226, "c": 51.896}, "sites": [["Cd", "3a", 0, 0, 0], ["Cd", "3a", 0, 0, 0.1909], ["Cd", "3a", 0, 0, 0.3966], ["Cd", "3a", 0, 0, 0.5883], ["Cd", "3a", 0, 0, 0.7938], ["Te", "3a", 0, 0, 0.6425], ["S", "3a", 0, 0, 0.0485], ["S", "3a", 0, 0, 0.2399], ["S", "3a", 0, 0, 0.4456], ["S", "3a", 0, 0, 0.8427]], "relaxed_in": "r²SCAN+rVV10", "starting_structure": "a calculated one from the Alexandria database"}, "values": {"net_doping_per_cm3": [1e+18, 1e+19, 1e+20, 1e+21], "seebeck_coefficient_microvolt_per_K": {"300 K": [389, 192, 37, null], "600 K": [161, 248, 76, null], "900 K": [-61, 197, 110, null]}, "seebeck_coefficient_with_scattering_by_density_of_states_microvolt_per_K": {"300 K": [373, 178, 19, null], "600 K": [-135, 209, 47, null], "900 K": [-186, 29, 71, null]}, "seebeck_coefficient_by_axis_microvolt_per_K": {"a": {"300 K": [389, 192, 37, null], "600 K": [230, 250, 76, null], "900 K": [10, 225, 110, null]}, "c": {"300 K": [251, 187, 8, null], "600 K": [-467, -438, 20, null], "900 K": [-338, -436, -244, null]}}, "conductivity_over_relaxation_time_1e18_per_ohm_m_s": {"300 K": [0.082, 0.8, 5.7, null], "600 K": [0.12, 0.69, 5.3, null], "900 K": [0.5, 0.72, 4.9, null]}, "conductivity_over_relaxation_time_by_axis_1e18_per_ohm_m_s": {"a": {"300 K": [0.12, 1.2, 8.6, null], "600 K": [0.17, 1.0, 8.0, null], "900 K": [0.6, 1.0, 7.3, null]}, "c": {"300 K": [0.00019, 0.0017, 0.0094, null], "600 K": [0.037, 0.0054, 0.0079, null], "900 K": [0.31, 0.091, 0.011, null]}}, "undoped_seebeck_coefficient_microvolt_per_K": {"300 K": -183, "600 K": -121, "900 K": -107}, "undoped_seebeck_coefficient_with_scattering_by_density_of_states_microvolt_per_K": {"300 K": -489, "600 K": -266, "900 K": -196}, "undoped_seebeck_coefficient_by_axis_microvolt_per_K": {"a": {"300 K": -56, "600 K": -39, "900 K": -42}, "c": {"300 K": -643, "600 K": -399, "900 K": -322}}, "undoped_conductivity_over_relaxation_time_1e18_per_ohm_m_s": {"300 K": 0.0027, "600 K": 0.12, "900 K": 0.53}, "undoped_conductivity_over_relaxation_time_by_axis_1e18_per_ohm_m_s": {"a": {"300 K": 0.0031, "600 K": 0.14, "900 K": 0.61}, "c": {"300 K": 0.0017, "600 K": 0.084, "900 K": 0.37}}, "undoped_carriers_of_each_sign_per_cm3": {"300 K": 1e+16, "600 K": 5.3e+17, "900 K": 2.6e+18}, "fermi_level_below_the_valence_band_top_eV": {"300 K": [-0.07, 0.0, 0.16, null], "600 K": [-0.16, -0.05, 0.15, null], "900 K": [-0.21, -0.11, 0.13, null]}, "conductivity_mass_in_electron_masses": {"300 K": [0.34, 0.35, 0.49, null], "600 K": [0.4, 0.41, 0.53, null], "900 K": [0.46, 0.47, 0.58, null]}, "seebeck_mass_in_electron_masses": {"300 K": [0.44, 0.42, 0.27, null], "600 K": [0.36, 0.35, 0.28, null], "900 K": [0.33, 0.32, 0.29, null]}, "highest_power_factor_over_relaxation_time_1e10_W_per_m_K2_s": {"300 K": 3.0, "600 K": 5.1, "900 K": 6.7}, "doping_at_that_power_factor_per_cm3": {"300 K": 1e+19, "600 K": 3e+19, "900 K": 5e+19}, "seebeck_coefficient_at_that_power_factor_microvolt_per_K": {"300 K": 173, "600 K": 173, "900 K": 160}, "gap_of_these_bands_eV": 0.31}, "ground_state": {"method": "r²SCAN+rVV10", "program": "our DFT code", "energy_above_hull_meV_per_atom": 33, "magnetic_order": "none"}, "repeats": [{"of": "Boltzmann transport at a constant relaxation time", "report": ["Where the record gives no value, any figure that this repeat has for it isn't a value either.", "VASP repeated HSE06, without spin–orbit coupling and on a coarser k-mesh, at 26 of the fit's k-points, chiefly those near the carriers' band edges. Its levels near the edges there differ from our DFT code's by up to 4 meV, and the fit was made again with those differences added. What the finer mesh and the coupling do to the bands is still our DFT code's, and is unchecked. The interpolation, the sums and what is assumed of the scattering are the same for both codes.", "The bands then have a gap of 0.31 eV.", "At the same dopings, the Seebeck coefficients in μV/K are 389, 192, 37 and none at 300 K; 153, 248, 76 and none at 600 K; −62, 194, 110 and none at 900 K.", "Undoped, the coefficient is −182 at 300 K; −121 at 600 K; −107 at 900 K.", "The doped conductivities over the relaxation time, in 10¹⁸/(Ω m s), are 0.082, 0.8, 5.7 and none at 300 K; 0.13, 0.69, 5.3 and none at 600 K; 0.51, 0.73, 4.8 and none at 900 K."], "run_times": {"this_calculation": ["Our DFT code, HSE06 single point with band energies, 5 runs (10 atoms, 16 k-points): from 30 s (bands at 6 k-points) to 49 s (bands at 5 k-points) on 16 vCPUs (Intel Xeon), summing to 3.3 min.", "BoltzTraP2, band interpolation and Boltzmann transport (10 atoms, 8 bands, 57 irreducible k-points): 7 s on 4 vCPUs (AMD EPYC).", "BoltzTraP2, band interpolation and search for valleys (10 atoms, 8 bands, 57 irreducible k-points): 6 s on 4 vCPUs (AMD EPYC)."]}}], "notes_on_the_results": {"notes": ["The bands are r²SCAN's, corrected by a fit to HSE06's own levels at 34 k-points. Near the edges the fit misses a point that is left out of it by about 6 meV, on average.", "The bands have a gap of 0.31 eV, against next to no gap or overlap in r²SCAN with spin–orbit coupling. HSE06 was made self-consistent on a thin k-mesh, which can widen a narrow gap by about 0.05 eV.", "Within 0.3 eV of their top, the valence bands have maxima at Γ (one valley).", "The undoped crystal's own electrons and holes change the coefficient by 10 μV/K or more up to 10¹⁸ per cm³ at 600 K and up to 10¹⁹ at 900 K, and the second set's often at heavier doping and lower temperature too. Those values, of which some even have their sign reversed, hang on the gap, and on giving electrons and holes the same relaxation time.", "A null Seebeck coefficient at one doping is where the Fermi level would lie over 0.5 eV beyond the gap, which wasn't calculated.", "The values without an axis are for grains of all orientations side by side. It can conduct under 5% as well along c as it does at best, so the coefficient there is of little use, and a few carriers of the other sign can set it.", "The remaining notes are on the crystal's structure and ground state.", "Another structure of this formula, one from the Materials Project in space group I-4m2, lies 10 meV per atom below the crystal.", "In r²SCAN+rVV10, a gap as narrow as this crystal's is often half the real one, or less."]}, "run_times": {"this_property": ["Our DFT code, r²SCAN single point, 2 runs (10 atoms): 9 s (49 k-points) and 15 s (169 k-points) on 4 vCPUs (AMD EPYC).", "Our DFT code, r²SCAN single point with band energies, 2 runs (10 atoms, 121 k-points): 14 s (bands at 3 k-points) and 29 s (bands at 60 k-points) on 4 vCPUs (AMD EPYC).", "Our DFT code, r²SCAN+SOC single point with band energies, 5 runs (10 atoms, 100 k-points): from 18 s (bands at 4 k-points) to 47 s (bands at 21 k-points) on 16 vCPUs (Intel Xeon), summing to 2.3 min.", "Our DFT code, HSE06+SOC single point with band energies, 2 runs (10 atoms, 16 k-points, light settings): 9.7 min (bands at 18 k-points) and 9.7 min (bands at 12 k-points) on 16 vCPUs (Intel Xeon).", "BoltzTraP2, band interpolation and Boltzmann transport (10 atoms, 8 bands, 57 irreducible k-points): 6 s on 4 vCPUs (AMD EPYC).", "BoltzTraP2, band interpolation and search for valleys (10 atoms, 8 bands, 57 irreducible k-points): 5 s on 4 vCPUs (AMD EPYC)."]}}